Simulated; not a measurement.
{"formula": "Sr2ScTiO6", "space_group": "C2/m", "property": "magnetic ordering temperature, exchange couplings and magnons", "method": {"name": "r²SCAN linear response, with a classical Monte Carlo", "program": "The DFT code and UppASD 6.0.2"}, "notes": ["These values belong to the calculated collinear order, which may well not be the real one, and another order would have others.", "The spins are turned slightly, with all the electrons free to relax, and the energy is mapped on E = −Σ J e·e over pairs of unit vectors, so a positive J favours parallel spins.", "The Curie–Weiss temperature is much rougher than an ordering temperature, and can have the wrong sign where couplings compete.", "A coupling's neighbours are the number of such pairs that an atom of its first site has, on average.", "An element's sites are numbered as they come in the structure.", "The remaining notes are on the crystal's structure and ground state.", "r²SCAN can give a metal moments that are too large, or that the real one lacks, and can choose the wrong order."], "caution": "Some of these results are doubtful; see the notes after them.", "structure": {"cell": {"a": 9.79, "b": 5.649, "c": 5.671, "beta": 125.34}, "sites": [["Sr", "4i", 0.2497, 0, 0.7479], ["Sc", "2a", 0, 0, 0], ["Ti", "2d", 0, 0.5, 0.5], ["O", "4i", 0.2579, 0, 0.2162], ["O", "8j", 0.0216, 0.2574, 0.2797]], "relaxed_in": "r²SCAN", "starting_structure": "a calculated one from the Alexandria database"}, "values": {"curie_temperature_K": 131, "mean_field_temperature_K": 179, "curie_weiss_temperature_K": 179, "model_keeps_the_order": true, "magnon_bandwidth_meV": 883, "spin_wave_stiffness_meV_Å2": 660, "exchange_stiffness_pJ_per_m": 2.1, "mean_spins_with_what_they_induce_μB": {"O1": 0.17, "O2": 0.17}, "chief_couplings": [{"pair": "O2–O2", "distance_Å": 2.74, "neighbours": 1, "J_meV": 5.47}, {"pair": "O2–O2", "distance_Å": 2.76, "neighbours": 1, "J_meV": 4.92}, {"pair": "O2–O2", "distance_Å": 2.91, "neighbours": 1, "J_meV": 4.61}, {"pair": "O2–O2", "distance_Å": 2.95, "neighbours": 1, "J_meV": 3.97}, {"pair": "O2–O2", "distance_Å": 5.65, "neighbours": 6, "J_meV": 1.77}, {"pair": "O2–O2", "distance_Å": 5.65, "neighbours": 4, "J_meV": 0.18}, {"pair": "O1–O2", "distance_Å": 2.75, "neighbours": 4, "J_meV": 5.29}, {"pair": "O1–O2", "distance_Å": 2.93, "neighbours": 4, "J_meV": 4.0}, {"pair": "O1–O2", "distance_Å": 4.9, "neighbours": 8, "J_meV": -1.14}, {"pair": "O1–O1", "distance_Å": 3.9, "neighbours": 1, "J_meV": 3.65}]}, "ground_state": {"method": "r²SCAN", "program": "dft", "energy_above_hull_meV_per_atom": 60, "magnetic_order": "ferromagnetic"}, "notes_on_the_results": {"notes": ["No d or f shell in it has a moment of over 0.25 μB, so the model takes the atoms with the largest moments for its spins. Such moments needn't act as rigid spins, so its temperatures may be far off.", "An oxide or a halide without a gap is often a false metal, whose couplings can be far from the real crystal's.", "In this calculation it is a metal.", "All of one atom's couplings add up to: O1 +46.4, O2 +46.2 meV. The model fades them out between 12 and 24 Å, and each sum is of the faded ones, though the chief couplings are given whole. Couplings that aren't listed change these sums markedly.", "In the model this order is stable against every small turn, so no spiral, canting or other order lies lower.", "Moments this small change their size as they turn, which the model leaves out, so the temperatures may be wrong by a factor of two or more. Couplings that oppose this order cancel 37% of those that favour it. The Monte Carlo's figure is sensitive to errors in that share.", "The magnons are from linear spin-wave theory without anisotropy. The higher magnons would be broadened by the electrons' spin flips. The model holds these small moments at a fixed size, so its magnons may be far off.", "The response is on a k-mesh of 729 points, with a smearing of 0.1 eV.", "A metal's distant couplings converge slowly. In our test on 142 metals of up to 16 atoms, by the force theorem, a k-mesh 1.5 times as fine, with the couplings faded out by 36 Å, changed the mean-field temperature by a median 1%. It changed those stiffnesses and magnon speeds that we would give as values by a median 3%, and one in ten by over 14%, and it reversed the order's stability against small turns in 9 of the metals.", "The remaining notes are on the crystal's structure and ground state.", "The crystal's carriers and moments are those of holes in its anions' p bands. A functional without exact exchange spreads such holes too far, and so can a hybrid on the same symmetric structure. A real crystal would probably trap them, on single anions or in bonds between two, and not be a magnetic metal."]}, "run_times": {"this_property": ["r²SCAN single point (10 atoms, 5×5×5 k-mesh, spin-polarised, light settings): 11 s on 4 vCPUs (AMD EPYC).", "r²SCAN single point with exchange couplings (10 atoms, 9×9×9 k-mesh, spin-polarised): 7.9 min on 8 vCPUs (Intel Xeon).", "UppASD, classical Heisenberg Monte Carlo temperature scan with the model's ground state and spin waves (6 spins and 8,132 couplings per cell, supercells of some thousands of spins): 6.5 min on 4 vCPUs (Intel Xeon).", "Together these used 90 vCPU-minutes."]}}